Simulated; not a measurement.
{"formula": "EuAlH5", "space_group": "P2_12_12_1", "property": "relaxed structure and formation energy", "method": {"name": "r²SCAN", "program": "dft", "known_error": "On compounds other than oxides and halides in our tests, it missed measured formation enthalpies by 0.06 eV per atom and volumes by 1.6% on average. Its competing phases and elements may have used any of our builds. Put on one zero, their energies agreed within 0.13 meV per atom in nine of ten, but about one magnetic run in fifty ended in another state."}, "notes": ["A learned potential took the relaxation's first steps, and DFT finished it. No distortion of lower symmetry was looked for, except any that an order of spins or orbitals brings, so the crystal may be unstable against one.", "The hull is built from a list of measured and predicted phases of these elements, in the same method. Most of those were relaxed by a learned potential and then loosely by DFT, which in a few left the potential's cell as it was.", "The formation energy leaves out zero-point energy, which matters with so much hydrogen.", "A label such as H1 counts that element's sites, in the structure's order.", "The formation energy is relative to distorted bcc Eu (antiferromagnetic in r²SCAN), fcc Al and H₂ molecules.", "r²SCAN can make the volume of a compound of divalent Eu 5% too small.", "r²SCAN can choose the wrong magnetic order, or give one to a crystal that really has none."], "structure": {"cell": {"a": 4.404, "b": 5.088, "c": 12.444}, "sites": [["Eu", "4a", 0.2115, 0.1396, 0.3408], ["Al", "4a", 0.1809, 0.1259, 0.0847], ["H", "4a", 0.02, 0.8859, 0.011], ["H", "4a", 0.0193, 0.8704, 0.4925], ["H", "4a", 0.125, 0.628, 0.3271], ["H", "4a", 0.1688, 0.1014, 0.6717], ["H", "4a", 0.1889, 0.6174, 0.6608]], "relaxed_in": "r²SCAN", "before_relaxation": {"source": "a guess, made by putting other elements into another crystal's structure, and relaxing or resizing it with learned potentials", "space_group": "P2_12_12_1", "cell": {"a": 4.408, "b": 5.106, "c": 12.443}, "sites": [["Eu", "4a", 0.2114, 0.1341, 0.3398], ["Al", "4a", 0.1738, 0.1209, 0.0845], ["H", "4a", 0.0162, 0.8847, 0.0097], ["H", "4a", 0.0256, 0.8673, 0.4922], ["H", "4a", 0.1301, 0.6224, 0.3273], ["H", "4a", 0.1758, 0.1072, 0.6707], ["H", "4a", 0.1915, 0.6275, 0.6613]]}}, "values": {"formation_energy_eV_per_atom": -0.405, "energy_above_hull_meV_per_atom": 0, "cohesive_energy_eV_per_atom": 2.9, "band_gap_eV": 0.61, "gap_is_direct": false, "least_direct_gap_eV": 0.65, "density_g_per_cm3": 4.38, "volume_Å3_per_atom": 9.96, "magnetic_order": "ferromagnetic", "kind_of_order_is_decided_in_this_method": true, "net_moment_μB_per_formula_unit": 7.0, "dimensions_of_bonding": 3, "is_polar": false, "nearest_neighbours_Å": {"Al–H": 1.68, "Eu–H": 2.41}, "neighbours": {"Eu": "12 H at 2.41 to 2.73 Å and 4 Al at 3.16 to 3.36 Å [EuH₁₂ cuboctahedron]", "Al": "6 H at 1.68 to 1.80 Å and 4 Eu at 3.16 to 3.36 Å [AlH₆ octahedron, angles 85 to 97°]", "H1": "1 Al at 1.68 Å and 2 Eu at 2.43 and 2.45 Å", "H2": "2 Al at 1.75 and 1.80 Å (137° apart) and 1 Eu at 2.48 Å", "H3, H4 and H5": "1 Al at 1.71 to 1.74 Å and 3 Eu at 2.41 to 2.73 Å"}, "shortest_distances_of_other_pairs_Å": {"Al–Al": 3.3, "Eu–Eu": 3.88}, "lowest_mixture_of_other_formulas": [{"formula": "Eu2AlH7", "space_group": "C2/c", "share_of_atoms": 0.714, "formation_energy_eV_per_atom": -0.505, "structure_is_by_analogy": true}, {"formula": "AlH3", "space_group": "R-3c", "share_of_atoms": 0.286, "formation_energy_eV_per_atom": -0.068, "structure_is_from": "the Materials Project"}], "energy_above_that_mixture_meV_per_atom": -24}, "notes_on_the_results": {"notes": ["Through its 12 H, Eu shares faces with 2 Eu and 3 Al, edges with 4 Eu and 1 Al, and corners with 4 Eu and 2 Al. Through its 6 H, Al shares faces with 3 Eu, an edge with 1 Eu, and corners with 2 Eu and 2 Al (Al–H–Al 137°).", "Learned potentials relaxed some other structures of this formula and put them higher, and DFT didn't calculate them, so one may still be lower. The nearest is in space group Pna2_1, and is estimated to lie about 25 meV per atom higher.", "The relaxed crystal is itself among the listed phases, one built by analogy with a form of SrAlH₅.", "The band gap is indirect, from the zone-boundary point k = (0, 0, 0.5) to a point near k = (0, 0.35, 0). Both edges of the gap belong to the majority spin. The least direct gap within one spin lies at a point near k = (0, 0.38, 0). r²SCAN puts europium's filled 4f states too high, so the real gap may be much wider than r²SCAN's. Here k is in the reciprocal axes of the conventional cell."]}, "run_times": {"relaxation_and_ground_state": ["The learned potential PET-OMat, first guess at the structure, which DFT may not use (28 atoms): 13 s on 4 vCPUs (Intel Xeon).", "r²SCAN single point, 4 runs (28 atoms, spin-polarised): from 22 s to 33 s (both of those: 50 k-points, light settings) on 4 vCPUs, summing to 1.9 min.", "r²SCAN single point, 17 runs (spin-polarised): from 7 s (28 atoms, 48 k-points, light settings) to 55 s (56 atoms, 24 k-points, light settings) on 16 vCPUs, summing to 4.9 min.", "r²SCAN relaxation (28 atoms, 72 k-points, spin-polarised, 6 steps): 21 s on 16 vCPUs (AMD EPYC).", "r²SCAN single point with band energies, 2 runs (28 atoms, 168 k-points, spin-polarised): 25 s (bands at 30 k-points) and 31 s (bands at 122 k-points) on 16 vCPUs (AMD EPYC).", "Together these used 1.8 vCPU-hours."]}}